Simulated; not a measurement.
{"formula": "LaAuSb2", "space_group": "P4/nmm", "property": "Seebeck coefficient against doping and temperature", "of": {"carriers": "holes"}, "method": {"name": "Boltzmann equation at a constant relaxation time, on HSE06's bands with spin–orbit coupling, as our own script fitted them to its levels and r²SCAN's", "program": "Our DFT code and BoltzTraP2 26.3.1", "known_error": "In our tests on five undoped semimetals at 300 K, it had the wrong sign in two, and missed the measured coefficients by 8 to 79 μV/K, while it gave another, Fe₂VAl, a false gap of about 1 eV. In later tests with our DFT code on ScAs and WSi₂, whose bands overlap by over 1 eV, it had the right signs, and missed their small coefficients by up to 7 μV/K. Our only test on a doped crystal whose bands overlap by over 0.1 eV in r²SCAN was Cu₃SbSe₄, which is really a semiconductor, and there it missed measured coefficients by up to 370 μV/K. Our checks add no k-points between the lines that a note describes, so a value can occasionally be off by several times what they show, above all where many bands cross near an edge, as in a supercell."}, "notes": ["Each mass is that of one parabolic band with as many holes and the same conductivity or Seebeck coefficient. Those are of the holes alone, and count the undoped crystal's own among them.", "The values without an axis are for grains of all orientations side by side.", "While one sign of carrier conducts, the coefficient depends on how the relaxation time changes with energy, and not on its length. The second set of values has scattering in proportion to the density of states, which in doped crystals missed measurements by more, nearly always falling short, and sometimes had the wrong sign. Among undoped semimetals it had the measured sign in CoSi, NbP, NbAs, TaAs and ScAs, but on r²SCAN's bands not in Fe₂VAl.", "Doping only moves the Fermi level in the static crystal's bands, which is crude at 10²¹ per cm³. Phonon drag and polarons are left out, and whether the crystal can be so doped or so heated isn't calculated.", "The remaining notes are on the crystal's structure and ground state.", "Only estimates put some other structures of this formula higher, so one may still be lower. They rest partly on a stored DFT result in VASP's r²SCAN+rVV10, shifted by a fit to the scale of our DFT code's r²SCAN+rVV10, and partly on a structure that a learned potential relaxed, and DFT didn't."], "caution": "Some of these results are doubtful; see the notes after them.", "values": {"net_doping_per_cm3": [1e+18, 1e+19, 1e+20, 1e+21], "seebeck_coefficient_microvolt_per_K": {"300 K": [-12, -12, -14, -25], "600 K": [-21, -21, -23, -32], "900 K": [-25, -25, -26, -32]}, "seebeck_coefficient_with_scattering_by_density_of_states_microvolt_per_K": {"300 K": [-29, -29, -32, -41], "600 K": [-46, -46, -48, -61], "900 K": [-55, -56, -58, -70]}, "seebeck_coefficient_by_axis_microvolt_per_K": {"a": {"300 K": [-13, -13, -15, -30], "600 K": [-23, -23, -25, -37], "900 K": [-28, -29, -30, -38]}, "c": {"300 K": [16, 16, 18, 32], "600 K": [39, 39, 41, 47], "900 K": [57, 57, 58, 60]}}, "conductivity_over_relaxation_time_1e18_per_ohm_m_s": {"300 K": [410, 410, 400, 300], "600 K": [400, 400, 390, 320], "900 K": [390, 390, 380, 330]}, "conductivity_over_relaxation_time_by_axis_1e18_per_ohm_m_s": {"a": {"300 K": [590, 590, 580, 420], "600 K": [570, 570, 560, 440], "900 K": [560, 560, 550, 460]}, "c": {"300 K": [44, 44, 45, 64], "600 K": [46, 46, 47, 64], "900 K": [48, 48, 49, 65]}}, "undoped_seebeck_coefficient_microvolt_per_K": {"300 K": -12, "600 K": -21, "900 K": -25}, "undoped_seebeck_coefficient_with_scattering_by_density_of_states_microvolt_per_K": {"300 K": -29, "600 K": -46, "900 K": -55}, "undoped_seebeck_coefficient_by_axis_microvolt_per_K": {"a": {"300 K": -13, "600 K": -23, "900 K": -28}, "c": {"300 K": 16, "600 K": 39, "900 K": 57}}, "undoped_conductivity_over_relaxation_time_1e18_per_ohm_m_s": {"300 K": 410, "600 K": 400, "900 K": 390}, "undoped_conductivity_over_relaxation_time_by_axis_1e18_per_ohm_m_s": {"a": {"300 K": 590, "600 K": 570, "900 K": 560}, "c": {"300 K": 44, "600 K": 46, "900 K": 48}}, "undoped_carriers_of_each_sign_per_cm3": {"300 K": 1e+21, "600 K": 1.1e+21, "900 K": 1.1e+21}, "fermi_level_below_the_valence_band_top_eV": {"300 K": [0.55, 0.55, 0.57, 0.66], "600 K": [0.55, 0.55, 0.56, 0.65], "900 K": [0.53, 0.54, 0.55, 0.64]}, "conductivity_mass_in_electron_masses": {"300 K": [0.5, 0.5, 0.51, 0.56], "600 K": [0.51, 0.51, 0.51, 0.54], "900 K": [0.51, 0.51, 0.51, 0.53]}, "seebeck_mass_in_electron_masses": {"300 K": [0.46, 0.46, 0.49, 1.3], "600 K": [0.72, 0.72, 0.76, 1.3], "900 K": [0.89, 0.9, 0.93, 1.3]}, "overlap_of_these_bands_eV": 1.07}, "structure": {"origin_choice": 2, "cell": {"a": 4.436, "c": 10.594}, "sites": [["La", "2c", 0.25, 0.25, 0.2545], ["Au", "2a", 0.75, 0.25, 0], ["Sb", "2b", 0.75, 0.25, 0.5], ["Sb", "2c", 0.25, 0.25, 0.8319]], "relaxed_in": "r²SCAN+rVV10", "starting_structure": "a measured one from the Crystallography Open Database"}, "ground_state": {"method": "r²SCAN+rVV10", "program": "our DFT code", "energy_above_hull_meV_per_atom": 30, "magnetic_order": "none"}, "notes_on_the_results": {"notes": ["The bands are r²SCAN's, corrected by a fit to HSE06's own levels at 52 k-points. Near the edges the fit misses a point that is left out of it by about 13 meV, on average.", "The bands have an overlap of 1.07 eV, against an overlap of 0.96 eV in r²SCAN with spin–orbit coupling. A narrow gap or an overlap can change much with the method, and these results with it. HSE06 was made self-consistent on a thin k-mesh, which can widen a narrow gap by about 0.05 eV. HSE06 places f bands only roughly, so these results would be unreliable if the narrow f bands of La lay near a band edge, which this calculation doesn't tell.", "Within 0.3 eV of their top, the valence bands have maxima at a point near k = (0, 0, 0.36) (2 valleys), at Γ (one valley, 0.06 eV lower) and at a point near k = (0.06, 0, 0) (4 valleys, 0.24 eV lower). Here k is in the reciprocal axes of the conventional cell. Valleys with a barrier of under 15 meV between them count as one. Where two bands cross, the interpolation can make the crossing look like a valley.", "The sums count the calculated bands' states within 1.2 eV of the band edges, with BoltzTraP2's limit on the Fermi function's argument (fd._FD_XMAX) set to 60. For the second set, our script finds the mean squared velocity at each energy in bins of 0.005 meV, on up to eight randomly shifted k-meshes.", "BoltzTraP2 interpolated the bands from 1,627 k-points that symmetry leaves distinct, and misses further points in and around the overlap by about 6 meV. The crystal's lattice planes lie up to 10.6 Å apart, so each k-point near a band edge was put on a line of 16 across the zone, at right angles to those planes. As a check, the sums were repeated with lines of half as many, and with a Fourier series that is smoother from one line to the next, and on a coarser mesh of the interpolated bands, each time with other random shifts. That changes the given tables of Seebeck coefficients and conductivities by 2% or less, with a coefficient's size taken as at least 86 μV/K and at most 500.", "If the real crystal has a gap, even HSE06 may leave it too narrow or closed, since the structure was relaxed without one, which can move the bonds that set it.", "The undoped crystal's own electrons and holes change the coefficient by 10 μV/K or more up to 10²¹ per cm³ at 300 K, up to 10²¹ at 600 K and up to 10²¹ at 900 K, and the second set's often at heavier doping and lower temperature too. Those values, of which some even have their sign reversed, hang on the overlap, and on giving electrons and holes the same relaxation time.", "The undoped values hang on the overlap, and the coefficient above all on the assumption that electrons and holes have the same relaxation time.", "No doping that was calculated gives the coefficient the carriers' own sign, so they have no power factor."]}, "run_times": {"this_property": ["Our DFT code, r²SCAN single point, 2 runs (8 atoms): 9 s (75 k-points) and 17 s (432 k-points) on 4 vCPUs (AMD EPYC).", "Our DFT code, r²SCAN single point with band energies (8 atoms, 256 k-points, bands at 121 k-points): 7 s on 16 vCPUs (AMD EPYC).", "Our DFT code, r²SCAN+SOC single point with band energies, 21 runs (8 atoms, 256 k-points): from 16 s (bands at 6 k-points) to 84 s (bands at 109 k-points) on 16 vCPUs, summing to 16 min.", "Gaussian-process model of a hybrid's correction to the bands, 4 runs: 1 to 2 s each on 4 vCPUs (AMD EPYC), summing to 5 s.", "Our DFT code, HSE06+SOC single point with band energies, 3 runs (8 atoms, 16 k-points, light settings): from 7.9 min (bands at 14 k-points) to 10 min (bands at 18 k-points) on 16 vCPUs (AMD EPYC), summing to 27 min.", "BoltzTraP2, band interpolation and Boltzmann transport, 4 runs (8 atoms, 10 bands): from 33 s to 74 s (both of those: 1,627 irreducible k-points) on 4 vCPUs (AMD EPYC), summing to 3.3 min.", "BoltzTraP2, band interpolation and search for valleys (8 atoms, 10 bands, 656 irreducible k-points): 18 s on 4 vCPUs (AMD EPYC).", "Together these used 12 vCPU-hours."]}}